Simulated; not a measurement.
{"formula": "NaLi2InBr6", "space_group": "R3", "property": "effective masses", "method": {"name": "r²SCAN+rVV10 without spin–orbit coupling or phonons, as the bare bands' conductivity masses, averaged over each edge's carriers at 300 K", "program": "The DFT code and BoltzTraP2 26.3.1", "known_error": "We have no test on bands as narrow as its holes', whose masses depend strongly on the functional, and whose real carriers often hop as small polarons, while in our tests the electrons' masses of 12 semiconductors were 8% off HSE06's."}, "notes": ["A carrier's mass is the harmonic mean over directions.", "The distance to the next band is the least at one k-point, among the states within 0.1 eV of the edge.", "Spin–orbit coupling on its heavy atoms can change the masses markedly.", "Coordinates of k are in the reciprocal axes of the conventional cell.", "The remaining notes are on the crystal's structure and ground state.", "The gap of a halide in r²SCAN+rVV10 is typically 25 to 35% too narrow, by our tests."], "values": {"electron_mass_mₑ": 0.73, "electron_masses_by_direction_mₑ": {"in the ab plane": 0.7, "along c": 0.79}, "electron_density_of_states_mass_mₑ": 0.66, "effective_density_of_conduction_states_at_300_K_per_cm3": 1.3e+19, "conduction_bottom_at": "Γ", "distance_to_the_next_conduction_band_eV": 3.03, "hole_mass_mₑ": 4.1, "hole_masses_by_direction_mₑ": {"in the ab plane": 4.2, "along c": 3.9}, "hole_density_of_states_mass_mₑ": 9.8, "effective_density_of_valence_states_at_300_K_per_cm3": 7.7e+20, "valence_top_at": "near k = (0.27, −0.12, 0.1)", "distance_to_the_next_valence_band_eV": 0.0}, "structure": {"cell": {"a": 6.86, "c": 19.002}, "sites": [["Na", "3a", 0, 0, 0], ["Li", "3a", 0, 0, 0.1916], ["Li", "3a", 0, 0, 0.6973], ["In", "3a", 0, 0, 0.5096], ["Br", "9b", 0.0037, 0.341, 0.7695], ["Br", "9b", 0.0403, 0.6945, 0.2651]], "relaxed_in": "r²SCAN+rVV10", "starting_structure": "a calculated one from the Alexandria database"}, "ground_state": {"method": "r²SCAN+rVV10", "program": "dft", "energy_above_hull_meV_per_atom": 20, "magnetic_order": "none"}, "run_times": {"this_property": ["r²SCAN+rVV10 single point with band energies, 3 runs (10 atoms, 50 k-points): from 13 s (bands at 1 k-point) to 18 s (bands at 40 k-points) on 4 vCPUs (Intel Xeon), summing to 48 s.", "r²SCAN+rVV10 single point with band energies, 4 runs (10 atoms, 50 k-points): from 17 s (bands at 260 k-points) to 21 s (bands at 320 k-points) on 16 vCPUs (Intel Xeon), summing to 74 s.", "BoltzTraP2, band interpolation and Boltzmann transport (10 atoms, 8 bands, 552 irreducible k-points): 37 s on 4 vCPUs (AMD EPYC).", "Together these used 25 vCPU-minutes."]}}